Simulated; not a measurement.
{"formula": "NaLaTiO4", "space_group": "P4/nmm", "property": "Seebeck coefficient against doping and temperature", "of": {"carriers": "holes"}, "method": {"name": "Boltzmann equation at a constant relaxation time, on HSE06's bands with spin–orbit coupling, as our own script fitted them to its levels and r²SCAN's", "program": "The DFT code and BoltzTraP2 26.3.1", "known_error": "In our only tests with gaps over 1 eV in r²SCAN, on three oxides and TiCoSb, whose gaps reach 2.2 eV, it fell short of all 14 measured coefficients, typically by a third. Our checks add no k-points between the lines that a note describes, so a value can occasionally be off by several times what they show, above all where many bands cross near an edge, as in a supercell."}, "notes": ["Each mass is that of one parabolic band with as many holes and the same conductivity or Seebeck coefficient.", "While one sign of carrier conducts, the coefficient depends on how the relaxation time changes with energy, and not on its length. The second set of values has scattering in proportion to the density of states, which in doped crystals missed measurements by more, nearly always falling short, and sometimes had the wrong sign.", "Doping only moves the Fermi level in the static crystal's bands, which is crude at 10²¹ per cm³. Phonon drag and polarons are left out, and whether the crystal can be so doped or so heated isn't calculated.", "The remaining notes are on the crystal's structure and ground state.", "In a wide-gap oxide of Ti, V, Nb, Ta, Mo or W, the gap in r²SCAN is typically 0 to 15% below the measured edge of absorption, by our tests."], "caution": "Some of these results are doubtful; see the notes after them.", "structure": {"origin_choice": 2, "cell": {"a": 3.756, "c": 13.123}, "sites": [["Na", "2c", 0.25, 0.25, 0.0832], ["La", "2c", 0.25, 0.25, 0.3898], ["Ti", "2c", 0.25, 0.25, 0.777], ["O", "2c", 0.25, 0.25, 0.5709], ["O", "2c", 0.25, 0.25, 0.9094], ["O", "4f", 0.75, 0.25, 0.2593]], "relaxed_in": "r²SCAN", "starting_structure": "a calculated one from the Materials Project"}, "values": {"net_doping_per_cm3": [1e+18, 1e+19, 1e+20, 1e+21], "seebeck_coefficient_microvolt_per_K": {"300 K": [802, 604, 405, 206], "600 K": [858, 660, 461, 262], "900 K": [893, 695, 496, 297]}, "seebeck_coefficient_with_scattering_by_density_of_states_microvolt_per_K": {"300 K": [824, 625, 426, 226], "600 K": [865, 666, 467, 266], "900 K": [886, 688, 489, 288]}, "seebeck_coefficient_by_axis_microvolt_per_K": {"a": {"300 K": [804, 606, 407, 208], "600 K": [859, 661, 462, 263], "900 K": [894, 695, 497, 298]}, "c": {"300 K": [728, 530, 331, 129], "600 K": [779, 581, 382, 184], "900 K": [null, null, null, null]}}, "conductivity_over_relaxation_time_1e18_per_ohm_m_s": {"300 K": [0.004, 0.04, 0.4, 4.1], "600 K": [0.0044, 0.044, 0.44, 4.5], "900 K": [0.0048, 0.048, 0.48, 4.9]}, "conductivity_over_relaxation_time_by_axis_1e18_per_ohm_m_s": {"a": {"300 K": [0.0059, 0.059, 0.59, 6.0], "600 K": [0.0065, 0.065, 0.66, 6.7], "900 K": [0.0071, 0.071, 0.71, 7.2]}, "c": {"300 K": [0.00029, 0.0029, 0.029, 0.23], "600 K": [0.00017, 0.0017, 0.017, 0.15], "900 K": [null, null, null, null]}}, "fermi_level_below_the_valence_band_top_eV": {"300 K": [-0.19, -0.13, -0.07, 0.0], "600 K": [-0.41, -0.29, -0.17, -0.04], "900 K": [-0.64, -0.46, -0.28, -0.09]}, "conductivity_mass_in_electron_masses": {"300 K": [7.0, 7.0, 7.0, 6.9], "600 K": [6.4, 6.4, 6.4, 6.3], "900 K": [5.9, 5.9, 5.9, 5.8]}, "seebeck_mass_in_electron_masses": {"300 K": [11, 11, 11, 10], "600 K": [8.4, 8.4, 8.4, 8.1], "900 K": [7.4, 7.4, 7.3, 7.2]}, "highest_power_factor_over_relaxation_time_1e10_W_per_m_K2_s": {"300 K": 17, "600 K": 31, "900 K": 43}, "doping_at_that_power_factor_per_cm3": {"300 K": 1e+21, "600 K": 1e+21, "900 K": 1e+21}, "seebeck_coefficient_at_that_power_factor_microvolt_per_K": {"300 K": 206, "600 K": 262, "900 K": 297}, "gap_of_these_bands_eV": 4.25}, "ground_state": {"method": "r²SCAN", "program": "dft", "energy_above_hull_meV_per_atom": 2, "magnetic_order": "none"}, "notes_on_the_results": {"notes": ["The holes are so heavy that they may hop rather than move in bands, which the calculation assumes.", "The bands are r²SCAN's, corrected by a fit to HSE06's own levels at 40 k-points. Near the edges the fit misses a point that is left out of it by about 3 meV, on average.", "The bands have a gap of 4.25 eV, against a gap of 3.02 eV in r²SCAN with spin–orbit coupling. HSE06 places f bands only roughly, so these results would be unreliable if the narrow f bands of La lay near a band edge, which this calculation doesn't tell.", "The sums count the calculated bands' states within 1.2 eV of the band edges, with BoltzTraP2's limit on the Fermi function's argument (fd._FD_XMAX) set to 60. For the second set, our script finds the mean squared velocity at each energy in bins of 0.005 meV, on up to eight randomly shifted k-meshes.", "BoltzTraP2 interpolated the bands from 495 k-points that symmetry leaves distinct, and misses further points near the edges by about 1 meV. The crystal's lattice planes lie up to 13.1 Å apart, so each k-point near a band edge was put on a line of 16 across the zone, at right angles to those planes. As a check, the sums were repeated with lines of half as many, and with a Fourier series that is smoother from one line to the next, each time with other random shifts. That changes the given tables of Seebeck coefficients and conductivities by 1% or less, with a coefficient's size taken as at least 86 μV/K and at most 500. The values along an axis are null wherever it conducts under 2% as well as the best, since the fit's errors of a few meV can exceed the bands' own dispersion along it.", "The values without an axis are for grains of all orientations side by side. It can conduct under 5% as well along c as it does at best, so the coefficient there is of little use.", "The highest power factor is sought among the dopings of 10¹⁷ to 10²¹ per cm³ that give the coefficient the carriers' own sign, and leave the Fermi level within 0.5 eV of the gap. At 300, 600 and 900 K it is still rising at one of those limits."]}, "run_times": {"this_property": ["r²SCAN+SOC single point with band energies, 4 runs (14 atoms, 50 k-points): from 7 s (bands at 10 k-points) to 36 s (bands at 112 k-points) on 16 vCPUs, summing to 61 s.", "r²SCAN+SOC single point with band energies (14 atoms, 50 k-points, bands at 3 k-points): 15 s on 4 vCPUs (Intel Xeon).", "Gaussian-process model of a hybrid's correction to the bands, 3 runs: 1 to 2 s each on 4 vCPUs (AMD EPYC), summing to 4 s.", "HSE06+SOC single point with band energies, 2 runs (14 atoms, 36 k-points, light settings): 66 s (bands at 12 k-points) and 80 s (bands at 18 k-points) on 16 vCPUs (AMD EPYC).", "r²SCAN+SOC single point with band energies, 3 runs (14 atoms, 50 k-points): from 30 s (bands at 121 k-points) to 88 s (bands at 122 k-points) on 16 vCPUs (Intel Xeon), summing to 2.5 min.", "BoltzTraP2, band interpolation and Boltzmann transport, 3 runs (14 atoms, 13 bands): from 35 s (272 irreducible k-points) to 50 s (495 irreducible k-points) on 4 vCPUs (AMD EPYC), summing to 2.1 min.", "Together these used 1.7 vCPU-hours."]}}